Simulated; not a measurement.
{"formula": "VMnSi", "space_group": "P-62m", "property": "electric field gradients and quadrupole couplings", "method": {"name": "r²SCAN", "program": "dft", "known_error": "In our tests on 74 crystals, none a known magnet or with a U, 83 quadrupole couplings lay typically 10% from the measured ones, but small ones can be far off, and in four salts with nearly degenerate d orbitals Fe's Mössbauer splittings were mostly 1.6 to 3 times too large."}, "notes": ["The gradients are for atoms at rest. Vzz is the tensor's principal value of largest size. A coupling is the size of eQVzz/h, for the isotope's tabulated quadrupole moment Q (Stone, IAEA, INDC(NDS)-0833, 2021). A site's number counts its element's sites in the structure's order.", "The remaining notes are on the crystal's structure and ground state.", "A non-collinear magnetic order, of which none was calculated, may be lower.", "r²SCAN can give a metal moments that are too large, or that the real one lacks, and can choose the wrong order."], "caution": "Some of these results are doubtful; see the notes after them.", "structure": {"cell": {"a": 6.351, "c": 3.284}, "sites": [["V", "3f", 0.4073, 0, 0], ["Mn", "3g", 0.7423, 0, 0.5], ["Si", "1a", 0, 0, 0], ["Si", "2d", "1/3", "2/3", 0.5]], "relaxed_in": "r²SCAN", "starting_structure": "a calculated one from the Alexandria database"}, "values": {"sites": {"V": {"Vzz_1e21_V_per_m2": 1.58, "asymmetry": 0.78, "Vzz_axis": "at right angles to c", "isotope": "51V", "quadrupole_coupling_size_MHz": 1.99, "highest_NQR_line_MHz": 0.398}, "Mn": {"Vzz_1e21_V_per_m2": 1.16, "asymmetry": 0.74, "isotope": "55Mn", "quadrupole_coupling_size_MHz": 9.29, "highest_NQR_line_MHz": 2.57}, "Si1": {"Vzz_1e21_V_per_m2": 0.73, "asymmetry": 0.43}, "Si2": {"Vzz_1e21_V_per_m2": 2.05, "asymmetry": 0.14}}}, "ground_state": {"method": "r²SCAN", "program": "dft", "energy_above_hull_meV_per_atom": 41, "magnetic_order": "antiferromagnetic"}, "notes_on_the_results": {"notes": ["By Löwdin's projections, V's d orbitals hold 4.06 electrons, and dxy + dx²−y² − (dxz + dyz)/2 − dz² is 0.00, with z along the axis of Vzz. These counts move charge from anions to cations, so they compare only between sites with like neighbours, and to about 0.03 electron. A positive imbalance makes Vzz more positive, but uneven p orbitals, which aren't counted, often outweigh it.", "At Mn, Si1 and Si2, a coarser mesh of k-points may change the gradient by up to a quarter, or by 0.04 × 10²¹ V/m² where it is small.", "The gradients are those of the magnetic state, whose order, uneven filling of the orbitals or slight distortion can give a site a gradient or an asymmetry that the structure's symmetry forbids. Where it makes a site's atoms differ, the largest is given. Vzz runs from −0.92 to +1.58 at V and from +1.11 to +1.16 at Mn. An NQR line leaves out the hyperfine field of that order, which would split it.", "The remaining notes are on the crystal's structure and ground state.", "In its magnetic order, a distortion strains the crystal by up to 0.2% and shifts atoms by up to 0.02 Å, which is averaged out in the structure that is given."]}, "run_times": {"this_property": ["r²SCAN single point with electric field gradients, 2 runs (18 atoms, spin-polarised): 2.8 min (396 k-points) and 4.2 min (784 k-points) on 16 vCPUs (Intel Xeon).", "r²SCAN single point (18 atoms, 396 k-points, spin-polarised): 4.4 min on 16 vCPUs (Intel Xeon).", "Together these used 3.1 vCPU-hours."]}}